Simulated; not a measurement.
{"formula": "SrZn2Sn2", "space_group": "P2_1/m", "property": "surface energy and work function", "of": {"face": "(1 0 0)", "termination": "Sn, with SrZnSn at 0.19 Å beneath it as cut"}, "method": {"name": "r²SCAN on a slab", "program": "dft", "known_error": "In our r²SCAN tests, work functions were 0.2 eV too low on average and up to 0.7 (37 faces of 16 crystals), and five elements' mean surface energies within 21% of measurement; compounds' are untested."}, "notes": ["The surface stress is rough: in our test on one face of a metal, it went from 0.8 to 1.9 N/m with the mesh and the thickness.", "The cut breaks 11.6 Sr–Sn (3.48 to 3.73 Å), 11.6 Sr–Zn (3.57 to 3.84 Å), 7.7 Zn–Sn (2.74 to 2.81 Å) and 3.9 Sn–Sn (3.25 Å) bonds per nm², for the two new faces together.", "The slab is bare and stoichiometric. A learned potential (PET-OMat) chose its cut and starting positions, from which r²SCAN relaxed it, with its middle held. A reconstruction may have been missed, and no other thickness was tried.", "The values leave out spin–orbit coupling."], "structure": {"cell": {"a": 4.684, "b": 4.593, "c": 11.295, "beta": 90.91}, "sites": [["Sr", "2e", 0.2346, 0.25, 0.2456], ["Zn", "2e", 0.2486, 0.25, 0.6377], ["Zn", "2e", 0.7874, 0.25, 0.9987], ["Sn", "2e", 0.2871, 0.25, 0.8697], ["Sn", "2e", 0.7458, 0.25, 0.5017]], "relaxed_in": "r²SCAN", "starting_structure": "a calculated one from the Materials Project", "slab": {"atoms": 30, "thickness_A": 14.1, "surface_cell": {"a": 4.59, "b": 11.29, "gamma": 90.0}}}, "values": {"surface_energy_J_per_m2": 0.66, "work_function_eV": 3.83, "tensile_surface_stress_averaged_over_directions_N_per_m": 1.4, "outer_atoms_move_out_from_slab_middle_A": {"Sn": 0.1}}, "ground_state": {"method": "r²SCAN", "program": "dft", "energy_above_hull_meV_per_atom": 0, "magnetic_order": "none"}, "notes_on_the_results": {"notes": ["Another cut of this face gives 0.63 J/m²."]}, "run_times": {"this_property": ["The learned potential PET-OMat, first guess at the structure, which DFT may not use (10 atoms): 7 s on 4 vCPUs (Intel Xeon).", "The learned potential PET-OMat, screening and relaxations of candidate slabs, 3 runs (at most 112 atoms): from 33 s (1 face) to 4.6 min (15 faces) on 16 vCPUs (AMD EPYC), summing to 6.3 min.", "r²SCAN relaxation in a fixed cell, 5 runs (cell with vacuum): from 14 s (10 atoms, 64 k-points, 4 steps) to 1.7 min (40 atoms, 18 k-points, 7 steps) on 16 vCPUs, summing to 5.3 min.", "r²SCAN single point, 9 runs: from 32 s (10 atoms, 144 k-points, cell with vacuum) to 2.4 min (40 atoms, 45 k-points, cell with vacuum) on 16 vCPUs (Intel Xeon), summing to 8.0 min.", "Together these used 5.2 vCPU-hours.", "These runs were for 5 cuts of its faces together."]}}